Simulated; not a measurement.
{"formula": "TeO2", "space_group": "P4_12_12", "property": "electric field gradients and quadrupole couplings", "method": {"name": "r²SCAN", "program": "dft", "known_error": "In our tests on 74 crystals, 83 quadrupole couplings of various elements lay typically 10% from the measured ones, and within 25% four times in five, though small ones can be far off."}, "notes": ["The gradients are for atoms at rest. Vzz is the tensor's principal value of largest size. A coupling is the size of eQVzz/h, for the isotope's tabulated quadrupole moment Q (Stone, IAEA, INDC(NDS)-0833, 2021).", "Spin–orbit coupling is left out, which can move the gradients at and beside Te. In our tests it moved some heavy elements' by next to nothing, and Bi's in Bi₂Se₃ by over half.", "The remaining notes are on the crystal's structure and ground state.", "The gap in r²SCAN is typically 20 to 30% too narrow, by our tests."], "values": {"sites": {"Te": {"Vzz_1e21_V_per_m2": -49.6, "asymmetry": 0.42}, "O": {"Vzz_1e21_V_per_m2": 12.9, "asymmetry": 0.44, "Vzz_axis": "towards a neighbouring Te", "isotope": "17O", "quadrupole_coupling_size_MHz": 7.96, "highest_NQR_line_MHz": 2.31}}}, "structure": {"cell": {"a": 4.845, "c": 7.7}, "sites": [["Te", "4a", 0.0299, 0.0299, 0], ["O", "8b", 0.1392, 0.2618, 0.1841]], "relaxed_in": "r²SCAN", "starting_structure": "a measured one from the Crystallography Open Database"}, "ground_state": {"method": "r²SCAN", "program": "dft", "energy_above_hull_meV_per_atom": 0, "magnetic_order": "none"}, "notes_on_the_results": {"notes": ["By Löwdin's projections, O's p orbital along the axis of Vzz holds 1.44 electrons, and the two across it 1.81 each on average. These counts move charge from anions to cations, so they compare only between sites with like neighbours, and to about 0.03 electron. They can explain a change of tens of percent in a gradient, but no smaller one."]}, "run_times": {"this_property": ["r²SCAN single point with electric field gradients (12 atoms, 216 k-points): 9 s on 4 vCPUs (AMD EPYC).", "r²SCAN single point (12 atoms, 216 k-points): 11 s on 4 vCPUs (AMD EPYC).", "Together these used 80 vCPU-seconds."]}}